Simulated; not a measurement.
{"formula": "Cs2ReF6", "space_group": "Fm-3m", "property": "magnetic ground state among collinear orders", "method": {"name": "r²SCAN", "program": "dft", "known_error": "On insulators without a U in our tests, it told rightly whether a magnet has a net moment or is an antiferromagnet in 124 of 135, missed measured ordered moments by 0.4 μB on average, and gave an order to 9 of 22 that really have none. Its competing phases and elements may have used any of our builds. Put on one zero, their energies agreed within 0.13 meV per atom in nine of ten, but about one magnetic run in fifty ended in another state."}, "notes": ["The moments are spins alone, and a site's is that within a sphere whose radius is about 0.4 of its atom's shortest bond. That holds only a third to three quarters of a 4d or 5d ion's spin.", "The values with spin–orbit coupling rest on a further run, with no atom moved and the spins started along c. All the others leave it out.", "With spin–orbit coupling a gap in r²SCAN is usually too narrow, so it needn't be nearer the real one than the gap without.", "The magnetic orders were compared without spin–orbit coupling, which is strong on Re, and can change which is lowest."], "caution": "Some of these results are doubtful; see the notes after them.", "values": {"magnetic_order": "antiferromagnetic", "kind_of_order_is_decided_in_this_method": false, "net_moment_μB_per_formula_unit": 0.0, "site_moments_μB": {"Re": [1.47, -1.47], "F": [0.07, -0.07]}, "with_spin_orbit": {"sizes_of_spin_moments_μB": {"Re": 1.44}}, "without_it_on_the_same_k_points": {"sizes_of_spin_moments_μB": {"Re": 1.47}}, "list_of_orders": [{"order": "the ground state's order (spins opposed in 2/3 of the Re–Re pairs at 6.43 Å)", "energy_meV_per_magnetic_atom": -0.3}, {"order": "spins opposed in half of the Re–Re pairs at 6.43 Å", "energy_meV_per_magnetic_atom": -0.2}, {"order": "parallel spins", "energy_meV_per_magnetic_atom": 0}, {"order": "no moments", "energy_meV_per_magnetic_atom": 2011}]}, "structure": {"cell": {"a": 9.093}, "sites": [["Cs", "8c", 0.25, 0.25, 0.25], ["Re", "4a", 0, 0, 0], ["F", "24e", 0.2157, 0, 0]], "relaxed_in": "r²SCAN", "starting_structure": "a calculated one from the Alexandria database"}, "ground_state": {"method": "r²SCAN", "program": "dft", "energy_above_hull_meV_per_atom": 14}, "notes_on_the_results": {"notes": ["By their coarse meshes of k-points, the list's energies can be several meV off.", "The lowest orders that were compared lie within 1 meV per magnetic atom of each other, so in this method the crystal would order only below about 10 K, if at all, unless other pairs of spins couple more strongly.", "The crystal lies 14 meV per atom above another structure of this formula, one from the Materials Project in space group P-3m1.", "The magnetic order is undecided, since the lowest states are too close to rank with confidence. One of them has a net moment of 3.0 μB per formula unit, and the values are for another. Spins are opposed in 2/3 of the Re–Re pairs at 6.43 Å and in none at 9.09 Å. The spins form alternating (100) layers, 4.5 Å apart. With its spins parallel, the net moment is 3.00 μB per formula unit, which counts the spin outside the spheres too.", "This is the lowest state found from four collinear starts. The list's distances and energies, per Re, are from rougher runs with fewer k-points, on the structure relaxed from parallel spins. With the full k-points, and relaxed only where that promised a gain, this state lies 0.3 meV per Re below parallel spins. Relaxing this order promised next to no gain, so its structure is the one to which the parallel start relaxed. In the list, the state at +2011 is a metal.", "Without a U, the gap in r²SCAN of a compound with moments on an open d shell can be several times too narrow."]}}